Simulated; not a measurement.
{"formula": "Mg2ScTaO6", "space_group": "R3", "property": "refractive index and optical absorption", "method": {"name": "r²SCAN by independent particles, moved to HSE06's gap, without excitons, local fields, phonons or spin–orbit coupling", "program": "dft", "known_error": "In our tests on 54 crystals with direct gaps over 1.2 eV, it missed the refractive index measured below the gap by 3% on average, while Abbe numbers were about a quarter too high, and absorption near the edge was often only half the measured."}, "notes": ["The onsets share the error of HSE06's gap. In our tests on 35 oxides of early transition metals to which it gave over 4 eV, HSE06's gap was always wider than the measured one, mostly an edge of absorption, by 1.0 eV on average.", "Coordinates of k are in the reciprocal axes of the conventional cell.", "The remaining notes are on the crystal's structure and ground state.", "In a wide-gap oxide of Ti, V, Nb, Ta, Mo or W, the gap in r²SCAN is typically 0 to 15% below the measured edge of absorption, by our tests.", "With spin–orbit coupling a gap in r²SCAN is usually too narrow, so it needn't be nearer the real one than the gap without."], "caution": "Some of these results are doubtful; see the notes after them.", "values": {"refractive_index_at_long_wavelengths": 1.94, "electronic_permittivity": 3.76, "refractive_index_at_589_nm": 1.97, "refractive_index_at_589_nm_by_polarisation": {"across c": 1.99, "along c": 1.94}, "birefringence_at_long_wavelengths": 0.041, "birefringence_at_589_nm": 0.044, "abbe_number": 41, "onset_of_direct_absorption_at_1_per_μm_eV": 6.25, "onset_above_band_gap_eV": 0.14, "onset_of_direct_absorption_at_10_per_μm_eV": 6.33, "direct_absorption_at_589_nm_per_μm": 0, "efficiency_of_an_ideal_solar_cell_0.5_μm_thick_by_direct_absorption_percent": 0.0}, "structure": {"cell": {"a": 5.201, "c": 14.052}, "sites": [["Mg", "3a", 0, 0, 0], ["Mg", "3a", 0, 0, 0.499], ["Sc", "3a", 0, 0, 0.7123], ["Ta", "3a", 0, 0, 0.2074], ["O", "9b", 0.0327, 0.3444, 0.2715], ["O", "9b", 0.0408, 0.6709, 0.7756]], "relaxed_in": "r²SCAN", "starting_structure": "a calculated one from the Alexandria database"}, "ground_state": {"method": "r²SCAN", "program": "dft", "energy_above_hull_meV_per_atom": 15, "magnetic_order": "none"}, "notes_on_the_results": {"notes": ["Every transition is moved up by 1.20 eV, which makes the least direct gap 6.25 eV, as in HSE06. The band gap in HSE06 is 6.11 eV, and without phonons nothing is absorbed between the two.", "The transition across r²SCAN's least direct gap, at a point near k = (0.41, 0.22, 0.16), is weak: its Kane energy 2|p|²/m is 0.20 eV, as a mean over polarisations (0.24 across c and 0.13 along c). The first transition at that point whose mean Kane energy is 1 eV or more lies 1.25 eV higher. But absorption is strong just above that gap, so the transition across the least direct gap doesn't describe the edge.", "Up to 13 eV, the mean ε₂, smoothed, has peaks of 6.2 at 7.8 eV, 5.2 at 9.8 eV and 3.7 at 11.9 eV.", "Spin–orbit coupling, which is left out, narrows the least direct gap by 0.09 eV, and may move the onsets by as much."]}, "run_times": {"this_property": ["HSE06 single point with band energies (10 atoms, 4×4×4 k-mesh, bands at 5 k-points): 14 s on 16 vCPUs (AMD EPYC).", "r²SCAN single point with independent-particle optics, 2 runs (10 atoms, 162 k-points): 14 s (1 k-point for the optics, 28 empty bands) and 4.3 min (37 empty bands) on 4 vCPUs (AMD EPYC).", "Together these used 22 vCPU-minutes."]}}